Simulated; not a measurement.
{"formula": "Lu3Ga5O12", "space_group": "Ia-3d", "property": "point defect", "of": {"defect": "interstitial Lu"}, "method": {"name": "r²SCAN supercell at one k-point, searched from several starting structures in PBEsol, corrected for its size, and set against HSE06's band edges", "program": "VASP 6.6.1, with our DFT code for the band edges and the permittivity, and pydefect 0.10.1 for the correction"}, "notes": ["Charges from +3 to +1 were calculated, in a supercell of 80 atoms whose images lie 10.5 Å apart. There, at one mean-value k-point, away from Γ, VASP relaxed nine defect structures with PBEsol, and then, with r²SCAN, the best at each charge that the defect held. A relaxation stops, often at its first step in the second functional, once it is predicted to gain under 4 meV more in the first or 8 meV in the second, and that gain is counted. One that runs out of steps may have up to 50 meV left. The size correction (after Kumagai and Oba) uses a static permittivity of 13.2.", "The remaining notes are on the crystal's structure and ground state.", "The gap in r²SCAN is typically 20 to 30% too narrow, by our tests."], "caution": "Some of these results are doubtful; see the notes after them.", "structure": {"cell": {"a": 12.172}, "sites": [["Lu", "24c", 0.125, 0, 0.25], ["Ga", "16a", 0, 0, 0], ["Ga", "24d", 0.375, 0, 0.25], ["O", "96h", 0.0266, 0.0569, 0.6505]], "relaxed_in": "r²SCAN", "starting_structure": "a calculated one from the Materials Project"}, "values": {"host_band_gap_eV": 5.2, "stable_charges": null, "transition_levels": [{"charges": "+3/+2", "above_valence_band_eV": null, "below_conduction_band_eV": null}, {"charges": "+2/+1", "above_valence_band_eV": null, "below_conduction_band_eV": null}, {"charges": "+1/0", "above_valence_band_eV": 5.18, "below_conduction_band_eV": 0.02, "kind": "shallow donor"}], "formation_energy_with_fermi_level_at_valence_band_top_eV": {"+3": -4.25, "+2": null, "+1": 3.61, "0": 8.79}, "formation_energy_with_fermi_level_in_mid_gap_eV": null, "growth_for_these_energies": {"favours_the_defect": "most", "chemical_potentials_from_elements_at_0_K_eV": {"Lu": -4.28}, "in_equilibrium_with": ["elemental Ga", "solid Lu₂O₃ from the Materials Project"]}, "opposite_growth": {"chemical_potentials_from_elements_at_0_K_eV": {"Lu": -8.25}, "in_equilibrium_with": ["O₂ gas at 1000 K and 1 bar", "solid Ga₂O₃ from the Materials Project"], "adds_to_formation_energy_eV": 3.97}, "unpaired_electrons": {"+3": 0, "+2": 1, "+1": 0}}, "ground_state": {"method": "r²SCAN", "program": "our DFT code", "energy_above_hull_meV_per_atom": 0, "magnetic_order": "none"}, "notes_on_the_results": {"notes": ["Aligned by the mean electrostatic potential, HSE06's valence-band top lies 0.84 eV below r²SCAN's, and its conduction-band bottom 0.33 eV above r²SCAN's, whose gap is 4.04 eV with the supercell's settings. Unless it is said below, a deep level stays put while those edges move, so its depth changes by that edge's shift.", "The charges' crossing (+3/+1) lies 3.93 eV above the valence-band top. The level (+1/0) is shallow: no supercell had that charge, and a hydrogen-like model with a calculated band mass of 0.32 free-electron masses binds it by roughly 0.025 eV.", "At a charge of +3, it has 6 O at 2.02 to 2.36 Å, and one Ga atom has moved 1.5 Å away from it. At a charge of +1, it has 6 O at 2.00 to 2.44 Å, and one Ga atom has moved 1.4 Å away from it. At a charge of +2 the defect has the localised electron. 34% of its orbital is on one Ga, with 38% in all on five O nearby. The Ga's 5 bonds to O, of 1.77 to 2.29 Å, lengthen by between 0.03 and 1.00 Å. The Ga moves 0.69 Å relative to those neighbours.", "From its element at 0 K, whatever else that would form, it costs 4.28 eV less.", "The following capture's numbers are only for information, and aren't settled, since the energy of one of its two charges isn't. At a charge of +2 the defect can capture a hole from the valence-band top, which frees 3.57 eV. The atoms then move, by 9.5 amu^½ Å in mass-weighted distance, and give 1.71 eV to phonons, so the emission peaks at 1.86 eV. Of that relaxation, 0.20 eV is the correction for the cell's size, mostly for the ions' polarisation beyond it. The motion and its forces are only those within the cell. By the forces that set off that motion, the phonons' mean energy is 53 meV, and so the Huang–Rhys factor is 32. That makes the band 0.71 eV wide at half its height in the cold, and 0.81 eV at 300 K. The two states' parabolas cross 0.50 eV up, which is the classical barrier to capture without light. Any error in HSE06's gap passes into these energies.", "No run was made at a charge of 0, so a deeper state there isn't ruled out. No run was made at a negative charge, since the search stops where PBEsol shows no level of the defect's own for more electrons, so such a state isn't ruled out.", "At a charge of +2 the electron is loosely trapped. In our tests such ones came out up to 1.1 eV deeper than in HSE06, so that charge's energy and levels aren't settled. That charge may be the lowest in mid-gap, so the energy there isn't settled.", "These numbers aren't settled, and are only for information. The charges that came out stable are +3, +2, +1 and 0. With the Fermi level at the valence-band top, the formation energy came out at −0.69 eV at a charge of +2. A localised carrier's energy is from an orbital of the distorted cell without it, and moves with its band edge from r²SCAN to HSE06. Counted from the valence-band top, the runs put the level (+3/+2) at 3.57 eV and the level (+2/+1) at 4.29 eV. In mid-gap the formation energy came out at 3.55 eV.", "O₂ is taken as no richer than at 1000 K and 1 bar, and all else is at 0 K. With the Fermi level less than 1.42 eV above the valence-band top its energy is below zero, so it would form until it had pushed the Fermi level back.", "The size correction reaches 1.5 eV, so the energy at a charge of +3 is less sure. Only its likeliest places were calculated, so a lower one may have been missed. Only the nearest neighbours are listed, so longer bonds may be left out. HSE06 often makes so wide a gap too narrow, by a few tenths of an eV or, in the widest, by over 2 eV, so levels may lie further from one edge or both than is given, and one just inside the true gap may be missed. The edges' error also passes into the formation energies of charged states, and of those with a shallow or localised carrier."], "on_the_method": {"known_error": "This sort of defect wasn't checked systematically, but donors' levels deeper than 0.1 eV were 0.4 eV from measured ones on average, and anion vacancies' 0.6 eV; formation energies were 0.5 eV off for Schottky and Frenkel pairs, nearly all in halides, and a like calculation of neutral oxygen vacancies was 0.8 eV off."}}, "run_times": {"this_property": ["Our DFT code, r²SCAN single point (80 atoms, 3×3×3 k-mesh): 17 s on 16 vCPUs (AMD EPYC).", "Our DFT code, HSE06 single point (80 atoms, 2×2×2 k-mesh): 3.9 min on 32 vCPUs (AMD EPYC).", "Our DFT code, r²SCAN single point with band energies (80 atoms, 3×3×3 k-mesh, bands at 4 k-points): 20 s on 16 vCPUs (AMD EPYC).", "Our DFT code, r²SCAN DFPT Γ-point phonons, permittivity and Born charges with their ground state (80 atoms, 3×3×3 k-mesh, further k-points of its own for the field's response): 8.7 min on 16 vCPUs (AMD EPYC).", "pydefect, finite-size charge corrections, 16 runs: 2 to 3 s each on 4 vCPUs, summing to 36 s.", "Its runs, timed or not, include those on the perfect crystal, and any on an element, but not those behind its hull of competing phases."]}}